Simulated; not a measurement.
{"title": "Later ligand exchange, on amorphous InGaZnO₄ with 6.9 OH per nm²: first HfCp(NMe₂)₃ binds at O–H and loses NMe₂ as HNMe₂; and in this step the grafted group loses NMe₂ as HNMe₂ to another O–H", "sort": "later ligand exchange", "process": "Steps of this sort occur in a precursor's half-cycle of atomic layer deposition. These molecules and this surface are one of many combinations that were calculated for comparison, and need not be a working process.", "equation": "O–H* + O–Hf(C₅H₅)(NMe₂)₂* → (O)₂Hf(C₅H₅)(NMe₂)* + HNMe₂", "notation": "A star marks what is bound to the surface. The atoms before a grafted atom count the surface's hydrogens that its ligands have taken, and it may be bonded to more. Cp is cyclopentadienyl and NMe₂ is dimethylamido.", "surface": "amorphous InGaZnO₄ with 6.9 OH per nm², carrying the product of O–H* + HfCp(NMe₂)₃ → O–Hf(C₅H₅)(NMe₂)₂* + HNMe₂. Its Hf atom is bonded to two O of the face's own", "molecules": ["HfCp(NMe₂)₃, (cyclopentadienyl)tris(dimethylamido)hafnium", "HNMe₂, dimethylamine"], "series": [{"series": "on several surfaces: first HfCp(NMe₂)₃ binds at X–H and loses NMe₂ as HNMe₂; and in this step the grafted group loses NMe₂ as HNMe₂ to another X–H", "what_changes": "the surface", "here": "amorphous InGaZnO₄ with 6.9 OH per nm²"}, {"series": "on amorphous InGaZnO₄ with 6.9 OH per nm²: first M(C₅H₅)(NMe₂)₃ binds at O–H and loses NMe₂ as HNMe₂; and in this step the grafted group loses NMe₂ as HNMe₂ to another O–H", "what_changes": "the central atom M", "here": "Hf"}, {"series": "on amorphous InGaZnO₄ with 6.9 OH per nm²: first a precursor of Hf binds at O–H and loses NMe₂ as HNMe₂; and in this step the grafted group loses NMe₂ as HNMe₂ to another O–H", "what_changes": "the rest of the precursor", "here": "HfCp(NMe₂)₃"}, {"series": "on amorphous InGaZnO₄ with 6.9 OH per nm²: HfCp(NMe₂)₃ loses one NMe₂ after another, the first as it arrives from the gas", "what_changes": "the number of ligands already lost", "here": 1}], "method": {"slab": "The slab was cut from a glass that the learned potential PET-MAD-S 1.6 quenched from the melt, and that r²SCAN+rVV10 relaxed to zero stress. Its lower part is held, and carries three split water molecules. That potential placed the water, and annealed the slab, and r²SCAN+rVV10 then chose among several forms. This is one patch of 1.2 nm² of one glass, whose sites differ from each other and from other patches'. For this record DFT relaxed all but the 49 held atoms of the slab's 133 (Ga₁₂HfIn₁₂Zn₁₂C₉H₃₀N₂O₅₅), in a periodic cell of 10.83 by 10.76 Å at 88° (1.16 nm²) that is 30 Å high. Any DFT that went into making the slab beforehand, as for its lattice constants, was done in our DFT code, another plane-wave PAW code.", "dft": "Plane-wave PAW DFT in VASP 6.6.1, with a cutoff of 500 eV, the Γ point alone, Gaussian smearing of 0.01 eV and a dipole correction. Each gas is one molecule in a box, at the same cutoff. The PAW datasets are VASP's C_GW_new, Ga_d, H_GW, Hf_sv_GW, In_d, N_GW_new, O_GW_new and Zn_GW, whose projectors are applied in real space on slabs. Structures were converged on r²SCAN+rVV10's own forces, to 0.03 eV/Å unless a doubt says otherwise, by our optimiser, in which a learned potential only chooses the next point. Each energy is then a single point from a fresh start, with its total moment held at a whole number. Where a closed shell on a slab had orbitals that polarise easily, or a narrow gap, a start with opposed moments was tried too, and a triplet if that won, if the gap was narrow or, in r²SCAN+rVV10, if one atom had filled and empty levels close together. A molecule with a small gap was tried at other total moments. Other methods began from r²SCAN+rVV10's moments, and on a slab kept an open shell's total. The lowest state is given, and that search can miss a lower one. The values in HSE06-D3(BJ), rev-vdW-DF2 and RPBE are such single points on r²SCAN+rVV10's structures, and not those methods' own minima or saddles. RPBE has no dispersion term, so can put a state that dispersion binds, as it does a large adsorbed molecule, far too high. Short launches in RPBE start each run, seed its spins, and print the charges of r²SCAN+rVV10's orbitals, which they then hold still. Their energies and forces, of which VASP can warn, aren't used.", "search": "Paths were searched with the potential PET-MAD (PET-MAD-S 1.6, learned from r²SCAN without spin), with D3(BJ) added. From 28 choices of reacting atoms it relaxed 196 poses with the bonds half made, tried to climb from 32 of them to saddles, and drove the bonds from 20 other starts, and found 32 paths, repeats included. The choices were of these sorts: at an OH bonded to one Ga and one In, with that group's own hydrogen; at an OH bonded to one Ga, with that group's own hydrogen; at an OH bonded to two Zn, with that group's own hydrogen; at an OH bonded to one In and one Zn, with that group's own hydrogen; at an OH bonded to one In and one Zn, with the proton of a neighbour, an OH bonded to two Zn; at an OH bonded to one Ga, with the proton of a neighbour, an OH bonded to one Ga and one In; at an OH bonded to two Zn, with the proton of a neighbour, an OH bonded to one In and one Zn; at an O atom bonded to three Ga, with the proton of a neighbour, an OH bonded to one Ga; and 6 more. A second learned potential made 189 further searches for saddles. 7 of the lowest paths were then tried in DFT. A path, or another reaction altogether, may exist.", "zero_point_terms": "They are harmonic, from the vibrations of 17 atoms at and around the reacting bonds, with all the others held. Each is for r²SCAN+rVV10's own states, and needn't suit a method whose value is between others. DFT's are from central differences of 0.03 Å, which soften the turning of an X–H, so that a free H₂'s or HF's reads up to about 200i cm⁻¹. "}, "known_errors": ["This sort of step missed our check against measurements. Against 4 measured apparent activation energies, of silanes with silica's OH and of water with Al–CH₃, with zero-point terms added, r²SCAN+rVV10 was off by 0.27 eV on average (31% of their mean size), and too low in 2. On the same structures the error was 0.26 eV (30%) in HSE06-D3(BJ), 0.28 eV (33%) in rev-vdW-DF2, 0.48 eV (56%) in RPBE. Of 5 differences over 0.3 eV between those cases, r²SCAN+rVV10 had the right sign in 3, and was off by 0.45 eV (55%) on average. One reference was measured in supercritical CO₂, and one is our slope through two measured rates. No barrier of a metal precursor, or on a nitride, was checked. As a rough test of energies, one molecule's ligand exchanges in r²SCAN+rVV10 released this share of a whole cycle's measured heat, which includes the film's condensation: 72% for Al₂O₃. These checks, and any counts of repeated searches, are from calculations in our DFT code, another code. On our DFT code's structures for 81 cases, VASP's barriers and energies differed from that code's by a mean 0.016 eV in r²SCAN+rVV10 (1.4% of their mean size), by 0.009 eV or less in HSE06-D3(BJ) and RPBE (under 1%), and by 0.031 eV in rev-vdW-DF2 (3%). In the 38 quickest of 64 cases that were repeated whole, r²SCAN+rVV10's values differed by a median 0.013 eV (1%). But three of those searches ended with another path or site, and had values up to fourfold, or 1.5 eV, apart.", "In 97 random steps of this kind, searched with one potential, a second search with twice the tries found a path more than 0.1 eV lower, or one with no barrier, in 16, where barriers averaged 0.9 eV. Three slower ones hadn't ended, and neither search can find a mechanism that wasn't among its routes.", "In our DFT code, a finer k-mesh moved barriers and reaction energies by under 0.01 eV on average (under 1%), and by 0.17 eV at most.", "Energies are electronic ones, extrapolated to no smearing, with no zero-point, thermal or entropy terms and no spin–orbit coupling. They hold for this slab and coverage, and the slab's size wasn't varied for this case."], "doubts": ["Some of these results are doubtful; see the notes after them."], "reacting_bonds": {"where_the_product's_search_began": "at an OH bonded to one Ga, with the proton of a neighbour, an OH bonded to one Ga and one In", "bonds_to_form": ["H104–N117", "Hf105–O66"], "bonds_to_break": ["O76–H104"], "pairs_that_the_search_drew_together": ["H101–O76"], "bonds_free_to_break_or_stay": ["Hf105–N117", "O66–H101"]}, "outcome": "No path for this step was found, so the barrier is unknown. One search ended thus: “The search hadn't ended after 74 DFT calculations.” The product is the lowest that a separate search with the potential found, relaxed by DFT.", "values": [{"quantity": "barrier", "definition": "No path was found.", "eV": null}, {"quantity": "reaction energy", "definition": "The energy of the products apart less that of the surface before the step. It's negative where the step releases energy.", "eV": {"r²SCAN+rVV10": 0.89, "HSE06-D3(BJ)": 0.92, "rev-vdW-DF2": 0.82, "RPBE": 0.13}, "agreement": "The slab's 3 methods with dispersion agree on the sign, and span 0.10 eV, or 11% of r²SCAN+rVV10's value. RPBE, without dispersion, has the same sign as r²SCAN+rVV10.", "zero_point_term_to_add_eV": {"r²SCAN+rVV10": 0.0}}], "notes": ["HSE06-D3(BJ)'s exact exchange is on VASP's coarser grid (PRECFOCK = Fast). "], "states": {"about": "All of these are r²SCAN+rVV10's, unless a key names another method. An atom's number is its place in the cell, and a bonded neighbour is any atom within about 1.3 times the sum of the covalent radii, which at a saddle can be a mere contact. Energies count from the surface before the step, with any arriving gas far away. Stiff vibrations are the harmonic ones above 1300 cm⁻¹, of the atoms around the reacting bonds alone. A slab's gap and edges are those of the whole thin slab at its k-points, surface states and underside included, so they aren't the material's own. Where a molecule has no bound empty level, its LUMO is a state of its box. The dipole is the whole cell's, and is positive where its positive end is on top. Bader's charges are from VASP's smooth valence density, in basins that critic2 found, and in tests lay up to 0.23 e from those of our DFT code (about 6% of Si's, and 10% of H's). Bader's charges are left out where their basins were doubtful, and on a slab with covalent bonds between like atoms, where their signs can mislead. Hirshfeld's are on another scale, and are usually several times smaller. ", "in_order": [{"state": "the surface before the step", "is": "a minimum", "energy_eV": 0.0, "lengths_Å": {"H104–N117": 4.91, "Hf105–O66": 4.86, "O76–H104": 0.97, "H101–O76": 3.68, "Hf105–N117": 2.04, "O66–H101": 0.97}, "bonded_neighbours_Å": {"O66": "H101 0.97, Ga81 1.84", "O76": "H104 0.97, Ga65 1.88, In63 2.24", "H101": "O66 0.97", "H104": "O76 0.97", "Hf105": "N117 2.04, N126 2.39, O82 2.07, O69 2.09, C109 2.54, C110 2.55, C108 2.58, C106 2.58, C107 2.59", "N117": "C116 1.45, C118 1.46, Hf105 2.04"}, "hirshfeld_charges_e": {"O66": -0.35, "O76": -0.29, "H101": 0.09, "H104": 0.16, "N117": -0.25}, "gap_eV": {"r²SCAN+rVV10": 1.06, "HSE06-D3(BJ)": 1.93}, "band_edges_from_the_vacuum_eV": {"r²SCAN+rVV10": {"highest_filled": -4.8, "lowest_empty": -3.75}, "HSE06-D3(BJ)": {"highest_filled": -5.36, "lowest_empty": -3.44}}, "dipole_e_Å": -0.2}, {"state": "the surface after the step", "is": "a minimum", "lengths_Å": {"Hf105–O66": 1.89, "H101–O76": 0.96, "O66–H101": 4.67}, "stiff_vibrations_per_cm": [3776], "bonded_neighbours_Å": {"O66": "Hf105 1.89, Ga70 1.91", "O76": "H101 0.96, Ga65 1.90, In63 2.28", "H101": "O76 0.96", "Hf105": "O66 1.89, O82 2.05, O69 2.20, N126 2.40, C107 2.50, C106 2.51, C110 2.52, C108 2.54, C109 2.55"}, "hirshfeld_charges_e": {"O66": -0.44, "O76": -0.29, "H101": 0.15}, "gap_eV": {"r²SCAN+rVV10": 1.83, "HSE06-D3(BJ)": 2.95}, "band_edges_from_the_vacuum_eV": {"r²SCAN+rVV10": {"highest_filled": -5.21, "lowest_empty": -3.38}, "HSE06-D3(BJ)": {"highest_filled": -5.97, "lowest_empty": -3.02}}, "dipole_e_Å": 0.07, "other_bonds_since_the_reactants": "O66–Ga70 and O69–Ga81 formed, and O66–Ga81 parted"}, {"state": "the leaving gas", "is": "a molecule of C₂H₇N", "lengths_Å": {"H104–N117": 1.01}, "bonded_neighbours_Å": {"H104": "N117 1.01", "N117": "H104 1.01, C118 1.45, C116 1.45"}, "bader_charges_e": {"H104": 0.4, "N117": -1.14}, "hirshfeld_charges_e": {"H104": 0.1, "N117": -0.17}, "homo_lumo_gap_eV": {"r²SCAN+rVV10": 5.13, "HSE06-D3(BJ)": 5.61}}]}, "structures": {"about": "Positions in Å of the reacting groups and the atoms that hold them, with the vacuum along +z. The slab is periodic in its plane, so two bonded atoms may be printed a cell apart. The minima and saddles are r²SCAN+rVV10's.", "the surface before the step": "In63 1.46 2.63 16.14; Ga65 4.75 3.27 14.81; O66 6.20 5.67 16.15; Ga70 8.40 3.35 15.03; O76 3.61 3.26 16.31; Ga81 7.93 6.22 16.48; H101 6.01 5.81 15.21; H104 3.69 4.08 16.81; Hf105 10.38 5.20 18.57; C116 0.46 6.94 21.08; N117 0.59 6.55 19.70; C118 1.63 7.36 19.07; H119 -0.37 6.41 21.57; H120 1.38 6.75 21.66; H121 0.25 8.02 21.16; H122 2.56 7.32 19.65; H123 1.85 7.01 18.06; H124 1.33 8.42 18.99", "the surface after the step": "In63 12.21 2.59 16.09; Ga65 4.73 3.20 14.79; O66 8.57 3.49 17.21; Ga70 8.49 3.31 15.32; O76 3.57 3.19 16.30; Ga81 8.38 6.40 16.16; H101 3.97 2.68 17.02; Hf105 9.67 4.71 18.15"}, "notes_on_the_results": {"doubts": ["The step draws O82 and O66, which are to hold Hf105, from 5.7 to 2.9 Å apart. Its energies include any strain of that, and may be far lower at a closer pair."]}, "run_times": ["search for the lowest product with the learned potential PET-MAD and D3(BJ), 2 runs (133 to 143 atoms): 506 to 645 s each on 16 vCPUs (AMD EPYC, Intel Xeon).", "first guesses at the step's saddles with the learned potential PET-MAD and D3(BJ), 2 runs (133 to 143 atoms): 984 to 998 s each on 16 vCPUs (AMD EPYC).", "relaxations with a learned potential, and not DFT, 2 runs (123 to 133 atoms): 32 to 48 s each on one shared H100.", "checks of the proposed structures with the learned potential PET-MAD and D3(BJ), 3 runs (133 to 143 atoms): 79 to 463 s each on 8 vCPUs (AMD EPYC, Intel Xeon).", "r²SCAN+rVV10 relaxation in VASP, with the learned potential PET-MAD choosing the steps, 10 runs (105 to 133 atoms): 792 to 7,732 s each on 32 vCPUs (AMD EPYC, Intel Xeon).", "r²SCAN+rVV10 single point in VASP, after a rough start in RPBE, 12 runs (105 to 133 atoms): 679 to 10,908 s each on 32 vCPUs (AMD EPYC, Intel Xeon).", "r²SCAN+rVV10 relaxation of a molecule in VASP, with the learned potential PET-MAD choosing the steps, 3 runs (10 to 38 atoms): 117 to 2,849 s each on 8 vCPUs (AMD EPYC, Intel Xeon).", "r²SCAN+rVV10 single point of a molecule in VASP, after a rough start in RPBE, 3 runs (10 to 38 atoms): 121 to 1,393 s each on 8 vCPUs (AMD EPYC, Intel Xeon).", "relaxations with the learned potential PET-MAD and D3(BJ), 2 runs (123 to 133 atoms): 120 to 153 s each on 16 vCPUs (AMD EPYC, Intel Xeon).", "search for the step's paths with the learned potential PET-MAD and D3(BJ) (133 atoms): 9,487 s on 16 vCPUs (AMD EPYC).", "searches for saddles and their ends with a learned potential, and not DFT, 3 runs (133 atoms): 18 to 191 s each on one shared H100.", "turning groups about their bonds, with no energies: 4 s on 4 vCPUs (AMD EPYC).", "r²SCAN+rVV10 search for saddles and their ends in VASP, with the learned potential PET-MAD choosing the steps (133 atoms): 87,288 s on 32 vCPUs (AMD EPYC).", "rev-vdW-DF2 single point of a molecule in VASP, after a rough start in RPBE (10 atoms): 59 s on 8 vCPUs (AMD EPYC).", "RPBE single point of a molecule in VASP, after a rough start in RPBE (10 atoms): 37 s on 8 vCPUs (AMD EPYC).", "HSE06-D3(BJ) single point of a molecule in VASP, after a rough start in RPBE (10 atoms): 42 s on 8 vCPUs (AMD EPYC).", "rev-vdW-DF2 single point in VASP, after a rough start in RPBE, 2 runs (123 to 133 atoms): 1,361 to 1,926 s each on 16 vCPUs (AMD EPYC).", "RPBE single point in VASP, after a rough start in RPBE, 2 runs (123 to 133 atoms): 577 to 862 s each on 16 vCPUs (AMD EPYC).", "HSE06-D3(BJ) single point in VASP, after a rough start in RPBE, 2 runs (123 to 133 atoms): 1,998 to 5,088 s each on 32 vCPUs (AMD EPYC).", "r²SCAN+rVV10 force constants by finite differences in VASP, 2 runs (123 to 133 atoms): 5,946 to 22,673 s each on 32 vCPUs (AMD EPYC).", "r²SCAN+rVV10 force constants by finite differences in VASP (10 atoms): 1,768 s on 8 vCPUs (AMD EPYC)."]}